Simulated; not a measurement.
{"formula": "Ce3Pa2PuP6", "space_group": "C2/m", "property": "relaxed structure and formation energy", "method": {"name": "r²SCAN", "program": "dft", "known_error": "On compounds of Pa to Cm in our tests, with or without rVV10, it missed over 50 measured formation enthalpies by 0.07 to 0.08 eV per atom and 147 volumes by 2.2% on average."}, "notes": ["A learned potential took the relaxation's first steps, and DFT finished it. No distortion of lower symmetry was looked for, except any that an order of spins or orbitals brings, so the crystal may be unstable against one.", "The hull is built from a list of measured and predicted phases of these elements, in the same method. Most of those were relaxed by a learned potential and then loosely by DFT, which in a few left the potential's cell as it was.", "In our tests the cohesive energies of Th to Cm missed by up to 1 eV per atom.", "The density takes Pu's mass number as 244.", "The states at the Fermi level are averaged over about 0.1 eV.", "A label such as Ce1 counts that element's sites, in the structure's order.", "Our list of phases has no other structure of this formula, so none was compared.", "Few compounds of Pa have been made, so a missing competing phase is likelier than usual.", "r²SCAN leaves the 4f electron of trivalent Ce at the Fermi level, which can make an insulator a metal. A partly filled 4f shell has several states in r²SCAN, and a calculation can end in one that is up to 0.1 eV per atom above the lowest.", "A partly filled 5f shell has several states in r²SCAN, and a calculation can end in one that is up to 0.1 eV per atom above the lowest, with another gap and another ranking of the magnetic orders. In our tests, r²SCAN's volumes for metals with moments on plutonium ran from 6% too small to 10% too large.", "The moments on plutonium are the spins alone, without the orbital moment, which opposes the spin and is usually as large or larger. The real moments on plutonium, and their order, may be quite different, and in many such metals they vanish. With five 5f electrons plutonium's real moment is about 1 μB at most, and with six it is zero, so a larger spin here doesn't mean a larger real moment.", "Protactinium and plutonium have no stable isotopes, so this crystal is radioactive.", "r²SCAN can give a metal moments that are too large, or that the real one lacks, and can choose the wrong order.", "The moment on Ce is the spin alone, without the orbital moment, which opposes the spin and is usually larger."], "values": {"formation_energy_eV_per_atom": -1.618, "energy_above_hull_meV_per_atom": 13, "cohesive_energy_eV_per_atom": 5.64, "band_gap_eV": 0.0, "states_at_fermi_level_per_eV_per_atom": 0.86, "unenhanced_sommerfeld_coefficient_mJ_per_K2_per_mol_of_atoms": 2.03, "density_g_per_cm3": 7.53, "volume_Å3_per_atom": 24.12, "magnetic_order": "antiferromagnetic", "kind_of_order_is_decided_in_this_method": true, "net_moment_μB_per_formula_unit": 0.0, "dimensions_of_bonding": 3, "is_polar": false, "nearest_neighbours_Å": {"Pa–P": 2.81, "Pu–P": 2.87, "Ce–P": 2.92}, "neighbours": {"Ce1": "6 P (2 at 2.92 and 4 at 2.96 Å) [CeP₆ octahedron, angles 87 to 93°]", "Ce2": "6 P (2 at 2.92, 2 at 2.95 and 2 at 2.97 Å) [CeP₆ octahedron, angles 87 to 94°]", "Pa": "6 P (2 at 2.81 and 4 at 2.82 Å) [PaP₆ octahedron]", "Pu": "6 P (2 at 2.87 and 4 at 2.88 Å) [PuP₆ octahedron]", "P1": "2 Pa at 2.82 Å, 1 Pu at 2.87 Å and 3 Ce (1 at 2.92 and 2 at 2.95 Å)", "P2": "2 Pa at 2.81 and 2.82 Å, 1 Pu at 2.88 Å and 3 Ce (1 at 2.92, 1 at 2.96 and 1 at 2.97 Å)"}, "lowest_mixture_of_other_formulas": [{"formula": "CeP", "space_group": "Fm-3m", "share_of_atoms": 0.5, "formation_energy_eV_per_atom": -1.767, "structure_is_from": "the Materials Project"}, {"formula": "PaPuP2", "space_group": "R-3m", "share_of_atoms": 0.333, "formation_energy_eV_per_atom": -1.513, "structure_is_from": "Alexandria"}, {"formula": "PaP", "space_group": "Fm-3m", "share_of_atoms": 0.167, "formation_energy_eV_per_atom": -1.461, "structure_is_by_analogy": true}], "energy_above_that_mixture_meV_per_atom": 13}, "structure": {"cell": {"a": 7.072, "b": 12.228, "c": 7.096, "beta": 109.38}, "sites": [["Ce", "2a", 0, 0, 0], ["Ce", "4g", 0, 0.3352, 0], ["Pa", "4h", 0, 0.167, 0.5], ["Pu", "2d", 0, 0.5, 0.5], ["P", "4i", 0.2391, 0, 0.7351], ["P", "8j", 0.2491, 0.3299, 0.736]], "relaxed_in": "r²SCAN", "before_relaxation": {"source": "a calculated one from the Alexandria database", "left_out_as_compressed": true, "compared_with": "the relaxed cell, which is over 3% larger"}}, "notes_on_the_results": {"notes": ["Through its 6 P, each Ce shares edges with 6 Ce, 4 Pa and 2 Pu, and corners with 4 Pa and 2 Pu. Through its 6 P, Pa shares edges with 6 Ce, 3 Pa and 3 Pu, and corners with 6 Ce. Through its 6 P, Pu shares edges with 6 Ce and 6 Pa, and corners with 6 Ce.", "The formation energy is relative to fcc Ce, tetragonal Pa, distorted δ-Pu (not its usual form, antiferromagnetic in r²SCAN, unlike the real metal) and black P (measured enthalpies usually start from red P or else from white P, which lies higher).", "Spin–orbit coupling, which is left out, splits the 5f bands of protactinium and plutonium, and DFT can miss strong correlation in them, so the real states at the Fermi level may be quite different.", "Its bands and formation energy have no values with spin–orbit coupling, since the run with it ended with other moments than the run without, which may or may not be the coupling's doing. Those runs have no gap, with the coupling or without it."]}, "run_times": {"relaxation_and_ground_state": ["The learned potential PET-OMat, first guess at the structure, which DFT may not use (12 atoms): 7 s on 4 vCPUs (AMD EPYC).", "r²SCAN single point (12 atoms, 32 k-points, spin-polarised): 5.7 min on 4 vCPUs (Intel Xeon).", "r²SCAN single point, 24 runs (spin-polarised): from 66 s (12 atoms, 5×5×5 k-mesh, light settings) to 23 min (24 atoms, 72 k-points, light settings) on 16 vCPUs, summing to 2.8 h.", "r²SCAN single point (24 atoms, 144 k-points, spin-polarised): 76 min on 32 vCPUs (Intel Xeon).", "r²SCAN relaxation, with its SCF unconverged, 2 runs (12 atoms, spin-polarised): 6.0 min (288 k-points) and 6.6 min (135 k-points, 1 step) on 16 vCPUs (Intel Xeon).", "r²SCAN relaxation (12 atoms, 135 k-points, spin-polarised, 7 steps): 43 min on 16 vCPUs (Intel Xeon).", "r²SCAN relaxation (12 atoms, 288 k-points, spin-polarised, 4 steps): 22 min on 32 vCPUs (Intel Xeon).", "r²SCAN single point, with its SCF unconverged (24 atoms, 144 k-points, spin-polarised): 12 min on 16 vCPUs (Intel Xeon).", "r²SCAN single point with band energies, with its SCF unconverged, 2 runs (24 atoms, 144 k-points, bands at 226 k-points, spin-polarised): 16 to 30 min each on 16 vCPUs (Intel Xeon).", "r²SCAN single point with band energies (24 atoms, 144 k-points, bands at 226 k-points, spin-polarised): 60 min on 32 vCPUs (Intel Xeon).", "r²SCAN single point with density of states (24 atoms, 32 k-points, 256-point k-mesh for the density of states, spin-polarised): 20 min on 16 vCPUs (Intel Xeon).", "r²SCAN+SOC single point with density of states, with its SCF unconverged (24 atoms, 32 k-points, 256-point k-mesh for the density of states): 72 min on 16 vCPUs (Intel Xeon).", "r²SCAN+SOC single point with density of states (24 atoms, 32 k-points, 256-point k-mesh for the density of states): 4.5 h on 32 vCPUs (Intel Xeon).", "Together these used 328 vCPU-hours."]}}